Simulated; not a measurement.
{"formula": "Zr4GaSnN2", "space_group": "P-6m2", "property": "optical response and colour of a metal", "method": {"name": "r²SCAN", "program": "dft", "known_error": "In our tests on 21 metals, its reflectance near 633 nm missed the measured one by 4 percentage points in the median, but by 19 to 28 in copper, TiN and AuAl₂, and in an earlier test by 38 in VN."}, "notes": ["The spectrum is that of independent particles, without local fields or spin–orbit coupling. The free electrons' damping isn't calculated, but taken as 0.1 eV. The transitions between bands are smeared by 0.1 eV, and their lifetimes, which would smooth peaks and dips, are left out.", "A reflectance is a flat surface's at normal incidence, and the colour is that of its mirror reflection in daylight. They and ε are means over polarisations. The film is free-standing and has that mean ε, and the sunlight is AM1.5G. The sphere is far smaller than the wavelength, and a value for a range is a mean over photon energy. The dip is the lowest clear local minimum from 390 to 750 nm, and its place is only rough.", "The lowest plasmon is taken as the first energy at which ε₁ rises through zero with an ε₂ under 2, or under 5 if that zero is sharp. The strongest peak of energy loss can lie far higher. Over 8 eV ε₁ often grazes zero, so the plasmon can be many eV wide, and another zero could have counted. Its energy hasn't been tested against measurement."], "structure": {"cell": {"a": 3.284, "c": 14.301}, "sites": [["Zr", "2g", 0, 0, 0.3319], ["Zr", "2h", "1/3", "2/3", 0.1553], ["Ga", "1a", 0, 0, 0], ["Sn", "1d", "1/3", "2/3", 0.5], ["N", "2i", "2/3", "1/3", 0.2418]], "relaxed_in": "r²SCAN", "starting_structure": "a calculated one from the Open Quantum Materials Database"}, "values": {"unscreened_plasma_energy_of_free_electrons_eV": 4.5, "least_unscreened_plasma_energy_over_polarisations_eV": 3.08, "polarisation_of_plasmon_and_onset": "across c", "lowest_plasmon_eV": 14.8, "interband_onset_eV": null, "reflectance_percent": {"450 nm": 56, "550 nm": 55, "633 nm": 51, "650 nm": 51}, "permittivity_at_633_nm": {"ε1": 3.9, "ε2": 20}, "dip_in_reflectance": {"wavelength_nm": 660, "reflectance_percent": 51}, "interband_ε2": {"0.5 eV": 50, "0.75 eV": 36, "1 eV": 30, "1.25 eV": 23, "1.5 eV": 19, "2 eV": 21, "3 eV": 14, "5 eV": 7.5}, "colour_CIELAB": {"L*": 79, "a*": -2, "b*": -1, "C*": 2}, "sunlight_absorbed_by_an_opaque_piece_percent": 42, "daylight_through_a_10_nm_film_percent": 21, "width_of_hyperbolic_range_eV": 0.0, "absorption_of_a_small_sphere_in_water_um2_per_um3": {"400 to 700 nm": 14, "700 to 1350 nm": 6.0}, "mean_interband_ε2_from_800_to_2500_nm": 30}, "ground_state": {"method": "r²SCAN", "program": "dft", "energy_above_hull_meV_per_atom": 90, "magnetic_order": "none"}, "notes_on_the_results": {"notes": ["The free electrons' plasma energy is 4.50 eV (5.1 across c and 3.1 along c). The plasmon is given for light polarised across c, where the crystal conducts best. That polarisation's ε₁ first rises through zero at 1.65 eV, but with an ε₂ of 21 that is too damped to count as a plasmon. The lowest zero that is sharp, or has little loss, is the plasmon at 14.80 eV.", "Up to 8 eV, the mean ε₂ of the transitions between bands has a local peak of 8.9 at 5.6 eV. For light polarised across c, the ε₂ of the transitions between bands is already over 1 at 0.3 eV, the lowest energy that is looked at, so no onset is given. A clear window, in which it stays under 1 just above the plasmon, is looked for only where the plasmon lies under 5 eV.", "At 633 nm, depending on the polarisation, it reflects 54% across c and 46% along c, a contrast of 8 points.", "The absorption of a small sphere of it in water has no strong, clear peak between 0.5 and 5 eV, but rises to 54 μm² per μm³ by 5 eV. The sphere's plasmon needs ε₁ near −3.5 and a small ε₂.", "From 4.19 eV to 4.95 eV, ε₁ is negative for one polarisation and positive for another, and that is the widest of several such stretches. But to count as hyperbolic it has to be larger in size than ε₂ in both, and no such range is 0.05 eV wide. Within that stretch it comes nearest at 4.34 eV, where ε is −1.6 + 7.8i across c and 1.3 + 6.6i along c."]}, "run_times": {"this_property": ["r²SCAN single point with independent-particle optics (8 atoms, 507 k-points, 106 bands, k·p interpolation between the k-points): 1.8 min on 4 vCPUs (Intel Xeon)."]}}